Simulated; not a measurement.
{"formula": "UIrSi", "space_group": "Pnma", "property": "relaxed structure and formation energy", "method": {"name": "r²SCAN", "program": "dft", "known_error": "On compounds of Pa to Cm in our tests, with or without rVV10, it missed over 50 measured formation enthalpies by 0.07 to 0.08 eV per atom and 147 volumes by 2.2% on average."}, "notes": ["A learned potential took the relaxation's first steps, and DFT finished it. No distortion of lower symmetry was looked for, except any that an order of spins or orbitals brings, so the crystal may be unstable against one.", "The values with spin–orbit coupling rest on a further run, with no atom moved and the spins started along c. All the others leave it out. With Pa to Cm we haven't tested the coupling's effect on the formation energy, which can differ much between functionals.", "The hull is built from a list of measured and predicted phases of these elements, in the same method. Most of those were relaxed by a learned potential and then loosely by DFT, which in a few left the potential's cell as it was.", "In our tests the cohesive energies of 22 transition metals missed by 0.4 eV per atom on average, and a compound carries its elements' errors in proportion.", "In our tests the cohesive energies of Th to Cm missed by up to 1 eV per atom.", "The states at the Fermi level are averaged over about 0.1 eV.", "The formation energy is relative to α-U, fcc Ir and diamond Si.", "The relaxed crystal is itself among the listed phases, one from the Materials Project.", "A partly filled 5f shell has several states in r²SCAN, and a calculation can end in one that is up to 0.1 eV per atom above the lowest, with another gap and another ranking of the magnetic orders. In our tests, r²SCAN's volumes for metals with moments on uranium ran from 4% too small to 7% too large.", "The moments on uranium are the spins alone, without the orbital moment, which opposes the spin and is usually as large or larger. The real moments on uranium, and their order, may be quite different, and in many such metals they vanish.", "Uranium has no stable isotope, so this crystal is radioactive.", "DFT can miss strong correlation in the 5f bands of uranium, so the real states at the Fermi level may be quite different.", "r²SCAN can give a metal moments that are too large, or that the real one lacks, and can choose the wrong order."], "values": {"formation_energy_eV_per_atom": -0.851, "energy_above_hull_meV_per_atom": 8, "cohesive_energy_eV_per_atom": 6.6, "band_gap_eV": 0.0, "states_at_fermi_level_per_eV_per_atom": 0.45, "unenhanced_sommerfeld_coefficient_mJ_per_K2_per_mol_of_atoms": 1.05, "density_g_per_cm3": 13.84, "volume_Å3_per_atom": 18.34, "magnetic_order": "antiferromagnetic", "kind_of_order_is_decided_in_this_method": true, "net_moment_μB_per_formula_unit": 0.0, "formation_energy_with_spin_orbit_eV_per_atom": -0.895, "band_gap_with_spin_orbit_eV": 0.0, "states_at_fermi_level_with_spin_orbit_per_eV_per_atom": 0.42, "dimensions_of_bonding": 3, "is_polar": false, "nearest_neighbours_Å": {"Ir–Si": 2.5, "U–Ir": 2.89}, "neighbours": {"U": "6 Ir at 2.89 to 3.25 Å, 6 Si (2 at 2.95, 1 at 3.04 and 3 at 3.16 Å) and 4 U (2 at 3.55 and 2 at 3.72 Å)", "Ir": "4 Si (2 at 2.50, 1 at 2.52 and 1 at 2.76 Å) and 6 U at 2.89 to 3.25 Å", "Si": "4 Ir (2 at 2.50, 1 at 2.52 and 1 at 2.76 Å) and 6 U (2 at 2.95, 1 at 3.04 and 3 at 3.16 Å)"}, "shortest_distances_of_other_pairs_Å": {"Si–Si": 3.52, "Ir–Ir": 3.92}, "lowest_mixture_of_other_formulas": [{"formula": "U3Ir4Si4", "space_group": "Immm", "share_of_atoms": 0.917, "formation_energy_eV_per_atom": -0.911, "structure_is_from": "Alexandria"}, {"formula": "U", "share_of_atoms": 0.083}], "energy_above_that_mixture_meV_per_atom": -16}, "structure": {"cell": {"a": 6.976, "b": 4.261, "c": 7.402}, "sites": [["U", "4c", 0.0114, 0.25, 0.2056], ["Ir", "4c", 0.2837, 0.25, 0.911], ["Si", "4c", 0.1797, 0.25, 0.5844]], "relaxed_in": "r²SCAN", "before_relaxation": {"source": "a calculated one from the Materials Project", "space_group": "Pnma", "cell": {"a": 6.919, "b": 4.306, "c": 7.392}, "sites": [["U", "4c", 0.0131, 0.25, 0.2042], ["Ir", "4c", 0.2871, 0.25, 0.9116], ["Si", "4c", 0.1789, 0.25, 0.5847]]}}, "measured": ["Measurements find no magnetic order, by magnetic and specific-heat measurements (Buschow et al., Journal of Applied Physics, 1991)."], "notes_on_the_results": {"notes": ["The crystal lies 8 meV per atom above another structure of this formula, one from our own calculations in space group Imm2. That structure has a formation energy of −0.859 eV per atom and 18.6 Å³ per atom, and is listed with 18 atoms in its primitive cell. On its own mesh of k-points, that structure's gap is 0.1 eV in r²SCAN (a full calculation may find another magnetic order, and a gap that differs by about 1 eV)."]}, "run_times": {"relaxation_and_ground_state": ["r²SCAN single point, 8 runs (12 atoms): from 21 s (144 k-points, light settings) to 2.2 min (144 k-points, spin-polarised, light settings) on 4 vCPUs (AMD EPYC), summing to 9.8 min.", "r²SCAN single point, 16 runs (spin-polarised): from 28 s (12 atoms, 144 k-points, light settings) to 4.0 min (24 atoms, 192 k-points) on 16 vCPUs, summing to 21 min.", "r²SCAN relaxation, 4 runs (spin-polarised, 8 steps): from 2.5 min (12 atoms, 200 k-points) to 8.7 min (24 atoms, 105 k-points) on 16 vCPUs (AMD EPYC), summing to 23 min.", "r²SCAN single point with band energies (24 atoms, 192 k-points, bands at 180 k-points, spin-polarised): 4.1 min on 16 vCPUs (AMD EPYC).", "r²SCAN single point with density of states (24 atoms, 54 k-points, 432-point k-mesh for the density of states, spin-polarised): 85 s on 16 vCPUs (AMD EPYC).", "r²SCAN+SOC single point with density of states (24 atoms, 54 k-points, 432-point k-mesh for the density of states): 28 min on 16 vCPUs (AMD EPYC).", "Together these used 21 vCPU-hours."]}}